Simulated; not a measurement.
{"formula": "ScNi9Sn2", "space_group": "P4/mmm", "property": "orbital make-up of the electronic states", "method": {"name": "r²SCAN, with Löwdin's projections of the states", "program": "our DFT code", "known_error": "In our tests on 61 crystals, our DFT code and VASP agreed within 0.05 eV on a centre and 1 point on a share nine times in ten, but another choice of orbitals often changes a share by 10 to 60% of itself, and typically moves a centre by 0.1 eV, or by 0.3 for an early metal's d and 0.7 for a metal's p."}, "notes": ["Our DFT code projects the states on free atoms' orbitals, made orthogonal by Löwdin's method, and our own script averages over energy, so counts and shares are approximate.", "A shell's centre is the mean energy of the middle 80% of its filled states, over all its element's atoms, and its marks are the means around their 10% and 90% points. Its count includes its share of the bonds, so a formally empty shell has one too.", "Energies are from the Fermi level, and states are counted down to −12 eV, or −17 for Sc 3d, Sn 5s and Sn 5p. A shell may have gaps between its marks, so its centre is a mean and needn't be a level. Weight in a distant band can pull a mark far out, and the centre too.", "Densities of states are of both spins, and are converged to about 5%, except beside narrow peaks and in dips. Those at the Fermi level are averaged over about 0.1 eV, so beside a steep edge they take in its tail.", "The rest of the states lies in shells that aren't named, such as most elements' outer s, or in no orbital, as between the atoms. Most metals' empty p shells aren't projected on, so their neighbours' counts and shares take in part of that weight.", "The d shell of Sc is wide enough to take in part of the neighbours' states, so its weight in the filled states and at the Fermi level can be too high.", "These states are calculated without spin–orbit coupling, which would split Sn 5p."], "caution": "The crystal's structure or ground state is in some doubt; see the notes after the results.", "values": {"filled_shells": {"Sc 3d": {"electrons_per_atom": 2.1, "centre_eV": -2.51, "lower_mark_eV": -4.3, "upper_mark_eV": -0.9}, "Ni 3d": {"electrons_per_atom": 8.9, "centre_eV": -1.81, "lower_mark_eV": -3.4, "upper_mark_eV": -0.6}, "Sn 5s": {"electrons_per_atom": 1.5, "centre_eV": -8.58, "lower_mark_eV": -10.7, "upper_mark_eV": -2.9}, "Sn 5p": {"electrons_per_atom": 3.0, "centre_eV": -4.6, "lower_mark_eV": -7.1, "upper_mark_eV": -2.0}}, "states_at_the_fermi_level_per_eV_per_atom": 0.61, "mean_states_per_eV_per_atom_in_ranges_from_the_fermi_level": {"−1.5 to 0 eV": 2.14, "−0.3 to 0 eV": 0.79, "0 to 0.3 eV": 0.43, "0 to 1.5 eV": 0.43}, "shares_at_the_fermi_level_percent": {"Ni 3d": 84, "Sn 5p": 5, "Sc 3d": 2, "Sn 5s": 1, "the rest": 8}, "states_at_the_fermi_level_per_eV_per_atom_of_its_element": {"Sc 3d": 0.13, "Ni 3d": 0.68, "Sn 5s": 0.034, "Sn 5p": 0.18}}, "structure": {"cell": {"a": 3.695, "c": 10.983}, "sites": [["Sc", "1a", 0, 0, 0], ["Ni", "1c", 0.5, 0.5, 0], ["Ni", "2e", 0, 0.5, 0.5], ["Ni", "2h", 0.5, 0.5, 0.3347], ["Ni", "4i", 0, 0.5, 0.1662], ["Sn", "2g", 0, 0, 0.3324]], "relaxed_in": "r²SCAN", "starting_structure": "a calculated one from the Alexandria database"}, "ground_state": {"method": "r²SCAN", "program": "our DFT code", "energy_above_hull_meV_per_atom": 28, "magnetic_order": "ferromagnetic", "kind_of_order_is_decided_in_this_method": false}, "notes_on_the_results": {"notes": ["Within 1.5 eV of the Fermi level the density of states, per eV and atom and averaged over about 0.1 eV, is highest (3.81) at −1.25 eV. It stays above half of that from −1.63 to −0.68 eV, which reaches beyond those 1.5 eV. Within 1.5 eV of the Fermi level it is lowest (0.25) at +0.30 eV.", "The remaining notes are on the crystal's structure and ground state.", "The magnetic order is undecided, since the lowest states are too close to rank with confidence. DFT often gives a metal weak moments that the real one lacks, so this one's may not be real."]}, "run_times": {"this_property": ["Our DFT code, r²SCAN single point with density of states (12 atoms, 400 k-points, 1,944-point k-mesh for the density of states, spin-polarised): 75 s on 16 vCPUs (AMD EPYC)."]}}